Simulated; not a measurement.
{"formula": "SrFe2As2", "space_group": "I4/mmm", "property": "shifts of the vibrations at Γ with pressure", "method": {"name": "harmonic modes at Γ, from force constants by displacements in r²SCAN, in cells with 2% less and more volume, with the shape and atoms relaxed, in the same magnetic order", "program": "The DFT code, with our own scripts for the modes and their slopes", "known_error": "In our only test on a metal, Sb, the slope was nearly twice the measured one, while in 14 insulators without moments, half of 62 measured slopes, all under 10 cm⁻¹ per GPa, were met within 0.4."}, "notes": ["A Grüneisen parameter is −d ln ν/d ln V, and a slope is that times the frequency over the bulk modulus, both at zero pressure and 0 K.", "In our tests, two codes' Grüneisen parameters differed by up to 0.15 for lines above 170 cm⁻¹, and mostly by up to 0.4 for those from 90 to 150, and none under 90 was compared. For a line near 90 cm⁻¹ that pressure softens fast, they were −5.9 and −4.4.", "In our tests on 20 non-magnetic metals in r²SCAN, 1.5 times the k-points along each axis changed the highest line's Grüneisen parameter by 3% or less in 18, and by 10 and 14% in the other two.", "The magnetic order lowers the symmetry, and so splits some lines. Their means are given.", "The k-points can move a metal's low modes far: in our tests a denser mesh raised one by half in one metal, and made a large imaginary one real in another.", "The remaining notes are on the crystal's structure and ground state.", "In square sheets of Fe in tetrahedra, r²SCAN gives moments that are too large, and often a gap. Real crystals with such sheets are mostly metals, with smaller moments or, as in FeSe and LiFeAs, no magnetic order.", "r²SCAN can give a metal moments that are too large, or that the real one lacks, and can choose the wrong order."], "caution": "Some of these results are doubtful; see the notes after them.", "values": {"highest_mode_slope_cm-1_per_GPa": 5.7, "highest_mode_gruneisen_parameter": 1.33, "least_gruneisen_parameter_of_modes_from_50_cm-1": 0.8, "modes": [{"frequency_cm-1": 95, "symmetry": "Eu", "allowed_in": "infrared", "gruneisen_parameter": 3.2, "slope_cm-1_per_GPa": 5.1, "kinetic_energy_and_motion": "Sr 75%"}, {"frequency_cm-1": 102, "symmetry": "A2u", "allowed_in": "infrared", "gruneisen_parameter": 3.0, "slope_cm-1_per_GPa": 5.1, "kinetic_energy_and_motion": "Sr 74%, As 18%"}, {"frequency_cm-1": 111, "symmetry": "Eg", "allowed_in": "Raman", "gruneisen_parameter": 0.8, "slope_cm-1_per_GPa": 1.6, "kinetic_energy_and_motion": "As 67%, Fe 33%"}, {"frequency_cm-1": 192, "symmetry": "A1g", "allowed_in": "Raman", "gruneisen_parameter": 0.91, "slope_cm-1_per_GPa": 2.9, "kinetic_energy_and_motion": "As 100%"}, {"frequency_cm-1": 203, "symmetry": "B1g", "allowed_in": "Raman", "gruneisen_parameter": 1.16, "slope_cm-1_per_GPa": 3.9, "kinetic_energy_and_motion": "Fe 100%"}, {"frequency_cm-1": 235, "symmetry": "Eu", "allowed_in": "infrared", "gruneisen_parameter": 1.23, "slope_cm-1_per_GPa": 4.8, "kinetic_energy_and_motion": "Fe 54%, As 46%; stretches Fe–As"}, {"frequency_cm-1": 252, "symmetry": "A2u", "allowed_in": "infrared", "gruneisen_parameter": 0.95, "slope_cm-1_per_GPa": 4.0, "kinetic_energy_and_motion": "Fe 61%, As 39%; stretches Fe–As"}, {"frequency_cm-1": 256, "symmetry": "Eg", "allowed_in": "Raman", "gruneisen_parameter": 1.33, "slope_cm-1_per_GPa": 5.7, "kinetic_energy_and_motion": "Fe 67%, As 33%; stretches Fe–As"}], "bulk_modulus_GPa": 60, "percent_change_of_axes_for_1_percent_of_volume": {"a": 0.27, "c": 0.46}}, "measured": ["Measured: bulk modulus 63.63 GPa (powder, 295 K, synchrotron X-ray diffraction in helium)."], "structure": {"cell": {"a": 3.973, "c": 12.663}, "sites": [["Sr", "2a", 0, 0, 0], ["Fe", "4d", 0, 0.5, 0.25], ["As", "4e", 0, 0, 0.3611]], "relaxed_in": "r²SCAN", "starting_structure": "a measured one from the Crystallography Open Database"}, "ground_state": {"method": "r²SCAN", "program": "dft", "energy_above_hull_meV_per_atom": 0, "magnetic_order": "antiferromagnetic"}, "notes_on_the_results": {"notes": ["If it's really a metal, free electrons largely hide the infrared lines.", "A separate calculation of its harmonic spectrum, by frozen waves, found no imaginary mode at its own wavevectors.", "The remaining notes are on the crystal's structure and ground state.", "In its magnetic order, a distortion strains the crystal by up to 2.1%, which is averaged out in the structure that is given."]}, "run_times": {"this_property": ["r²SCAN relaxation in a fixed cell, 6 runs (10 atoms, 504 k-points, spin-polarised): from 13 s (2 steps) to 22 s (3 steps) on 16 vCPUs (AMD EPYC), summing to 1.8 min.", "r²SCAN finite-difference Γ-point phonons with their ground state, 3 runs (10 atoms, 504 k-points, spin-polarised): 14 to 15 min each on 16 vCPUs (AMD EPYC), summing to 44 min.", "Together these used 12 vCPU-hours."]}}